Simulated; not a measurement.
{"formula": "NaPbScF6", "space_group": "P-31c", "property": "effective masses", "method": {"name": "r²SCAN without spin–orbit coupling or phonons, as the bare bands' conductivity masses, averaged over each edge's carriers at 300 K", "program": "The DFT code and BoltzTraP2 26.3.1", "known_error": "Without spin–orbit coupling, masses in compounds of Tl, Pb, Bi, Po or At can be far off, and in our tests on two lead chalcogenides were about four times the measured ones or more."}, "notes": ["A carrier's mass is the harmonic mean over directions.", "The distance to the next band is the least at one k-point, among the states within 0.1 eV of the edge.", "Spin–orbit coupling on its heavy atoms can change the masses markedly.", "The remaining notes are on the crystal's structure and ground state.", "The gap of a halide in r²SCAN is typically 25 to 35% too narrow, by our tests.", "With spin–orbit coupling a gap in r²SCAN is usually too narrow, so it needn't be nearer the real one than the gap without."], "values": {"electron_mass_mₑ": 1.1, "electron_masses_by_direction_mₑ": {"in the ab plane": 1.3, "along c": 0.78}, "electron_density_of_states_mass_mₑ": 1.1, "effective_density_of_conduction_states_at_300_K_per_cm3": 2.7e+19, "conduction_bottom_at": "Γ", "distance_to_the_next_conduction_band_eV": 0.5, "hole_mass_mₑ": 1.4, "hole_masses_by_direction_mₑ": {"in the ab plane": 1.5, "along c": 1.1}, "hole_density_of_states_mass_mₑ": 1.3, "effective_density_of_valence_states_at_300_K_per_cm3": 3.8e+19, "valence_top_at": "Γ", "distance_to_the_next_valence_band_eV": 0.5}, "structure": {"cell": {"a": 5.669, "c": 10.182}, "sites": [["Na", "2c", "1/3", "2/3", 0.25], ["Pb", "2b", 0, 0, 0], ["Sc", "2d", "2/3", "1/3", 0.25], ["F", "12i", 0.0333, 0.3732, 0.64]], "relaxed_in": "r²SCAN", "starting_structure": "a calculated one from the Alexandria database"}, "ground_state": {"method": "r²SCAN", "program": "dft", "energy_above_hull_meV_per_atom": 24, "magnetic_order": "none"}, "run_times": {"this_property": ["r²SCAN single point with band energies, 2 runs (18 atoms, 48 k-points): 9 s (bands at 3 k-points) and 19 s (bands at 35 k-points) on 4 vCPUs (Intel Xeon).", "r²SCAN single point with band energies, 4 runs (18 atoms, 48 k-points): from 6 s (bands at 103 k-points) to 23 s (bands at 169 k-points) on 16 vCPUs, summing to 48 s.", "BoltzTraP2, band interpolation and Boltzmann transport (18 atoms, 4 bands, 286 irreducible k-points): 15 s on 4 vCPUs (AMD EPYC).", "Together these used 16 vCPU-minutes."]}}